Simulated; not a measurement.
{"formula": "CsV3O6(SeO3)2", "space_group": "P6_3", "property": "surface energy and band edges", "of": {"face": "(1 0 -1 3)", "terminations": ["Se (out of VSe2), with 2 O at 0.21 Å, O (out of O5Se) at 0.39 Å, VO2 at 1.45 Å, O2Se (out of O3Se) at 1.64 Å, CsVO2 (out of CsVO3) at 1.77 Å, VO4 (out of VO6) at 2.77 Å, 2 O at 3.05 Å, VSe2 at 3.27 Å, 2 O at 3.51 Å, 5 O (out of O5Se) at 3.72 Å and V at 4.21 Å beneath it as cut", "O, with Se (out of O5Se) at 0.22 Å, 2 O (out of VO6) at 1.24 Å, O (out of CsVO3) at 2.26 Å, O (out of O3Se) at 2.37 Å, CsV at 2.81 Å, V at 3.10 Å, O at 3.30 Å, O4Se (out of O5Se) at 3.58 Å, VSe (out of VSe2) at 4.07 Å and 2 O at 4.27 Å beneath it as cut"]}, "method": {"name": "r²SCAN on a slab", "program": "dft"}, "notes": ["The cut isn't flat, but goes round some atoms.", "The slab's two sides differ, so its energy and stress are their means, and any pair of numbers is in the order of the terminations.", "The slab is bare and stoichiometric. A learned potential (PET-OMat) chose its cut and starting positions, from which r²SCAN relaxed it, with its middle held.", "The remaining notes are on the crystal's structure and ground state.", "In a chromate or an alkali metal's vanadate, the gap in r²SCAN can be too wide, as four were by 15 to 23% in our tests."], "caution": "Some of these results are doubtful; see the notes after them.", "structure": {"cell": {"a": 7.124, "c": 11.732}, "sites": [["Cs", "2b", "1/3", "2/3", -0.0063], ["V", "6c", 0.1225, 0.3331, 0.3115], ["Se", "2a", 0, 0, 0.0942], ["Se", "2b", "1/3", "2/3", 0.5323], ["O", "6c", 0.0819, 0.5377, 0.2856], ["O", "6c", 0.1164, 0.8663, 0.1572], ["O", "6c", 0.121, 0.8704, 0.8426], ["O", "6c", 0.1995, 0.7834, 0.471]], "relaxed_in": "r²SCAN", "starting_structure": "a measured one from the Crystallography Open Database", "slab": {"atoms": 144, "thickness_A": 13.2, "surface_cell": {"a": 7.12, "b": 22.2, "gamma": 80.8}}}, "values": {"mean_surface_energy_J_per_m2": null, "ionisation_energy_eV": null, "electron_affinity_eV": null}, "ground_state": {"method": "r²SCAN", "program": "dft", "energy_above_hull_meV_per_atom": 0, "magnetic_order": "none"}, "notes_on_the_results": {"notes": ["More than 3.5 Å below the face, neighbouring atoms move 1.1 Å against each other as the slab relaxes, so it may no longer be a piece of this crystal. So its figures are unreliable, and none is given as a value.", "The cut breaks 11.5 Cs–O (3.12 to 3.67 Å) and 3.8 V–O (1.98 to 2.14 Å) bonds per nm², besides 3.8 Cs–O (3.76 Å) contacts, for the two new faces together."], "on_the_method": {"known_error": "None applies, since it gives no value."}}, "run_times": {"this_property": ["The learned potential PET-OMat, first guess at the structure, which DFT may not use (36 atoms): 11 s on 4 vCPUs (Intel Xeon).", "The learned potential PET-OMat, screening and relaxations of candidate slabs, 8 runs: from 9 s (at most 128 atoms) to 14 min (at most 200 atoms, 8 faces) on 16 vCPUs, summing to 37 min.", "r²SCAN single point, 17 runs: from 14 s (72 atoms, 4 k-points, cell with vacuum) to 16 min (144 atoms, 24 k-points, cell with vacuum) on 16 vCPUs, summing to 41 min.", "r²SCAN single point, 5 runs (36 atoms): from 38 s (3×3×3 k-mesh) to 85 s (36 k-points) on 4 vCPUs (Intel Xeon), summing to 4.9 min.", "r²SCAN single point, 3 runs (cell with vacuum): from 7.2 min to 20 min (both of those: 216 atoms, 24 k-points) on 32 vCPUs, summing to 44 min.", "r²SCAN relaxation in a fixed cell, 8 runs (cell with vacuum): from 80 s (108 atoms, 6 k-points, 8 steps) to 6.4 min (144 atoms, 12 k-points, 5 steps) on 16 vCPUs, summing to 26 min.", "r²SCAN single point with band energies, 2 runs (108 atoms, 6 k-points, bands at 14 k-points, cell with vacuum): 84 s to 2.2 min each on 16 vCPUs.", "r²SCAN single point with band energies, 2 runs (36 atoms, bands at 1 k-point): 38 s (18 k-points) and 43 s (32 k-points) on 4 vCPUs (Intel Xeon).", "HSE06 single point with band energies (36 atoms, 32 k-points, bands at 1 k-point): 45 s on 16 vCPUs (AMD EPYC).", "HSE06 single point, 2 runs (72 atoms, 4 k-points, cell with vacuum): 80 s to 2.2 min each on 16 vCPUs (AMD EPYC).", "Together these used 54 vCPU-hours.", "These runs were for 8 cuts of its faces together."]}}